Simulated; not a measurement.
{"formula": "YNpAs2", "space_group": "P4/mmm", "property": "Bader charges", "method": {"name": "r²SCAN, with Bader's analysis of the density", "program": "our DFT code", "known_error": "In our tests on over 100 crystals, our DFT code's and VASP's mean charges of an element differed by 0.01 e in the median, and by about 0.3 e at most, in perchlorates, where our DFT code's match a calculation with all the electrons."}, "notes": ["Sites are numbered by element in the order of the structure's list, and are given only where an element's atoms differ by 0.05 e or more.", "A Bader charge is not an oxidation state: in a salt it's usually smaller, and in an alloy it also counts how the atoms share the space.", "Our own script averages the atoms' charges, and gives any maximum of the density on a bond between two like atoms of a non-metal or metalloid to those atoms.", "Electrons between the atoms, as in an electride, count as an atom's unless the density has a maximum there.", "The values leave out spin–orbit coupling.", "The remaining notes are on the crystal's structure and ground state.", "A partly filled 5f shell has several states in r²SCAN, and a calculation can end in one that is up to 0.1 eV per atom above the lowest, with another gap and another ranking of the magnetic orders. In our tests, r²SCAN's volumes for metals with moments on uranium, plutonium or americium ran from 6% too small to 15% too large.", "The ground state's moments on neptunium are the spins alone, without the orbital moments that spin–orbit coupling brings. The real moments on neptunium, and their order, may be quite different, and in many such metals they vanish.", "DFT can miss strong correlation in the 5f bands of neptunium, so the real states at the Fermi level may be quite different.", "r²SCAN can give a metal moments that are too large, or that the real one lacks, and can choose the wrong order."], "caution": "The crystal's structure or ground state is in some doubt; see the notes after the results.", "values": {"mean_charges_e": {"Y": 1.82, "Np": 1.6, "As": -1.71}, "charges_of_unlike_sites_e": {"As1": -1.67, "As2": -1.75}, "mean_basin_volumes_Å3": {"Y": 16.0, "Np": 22.0, "As": 32.1}}, "structure": {"cell": {"a": 4.167, "c": 5.888}, "sites": [["Y", "1a", 0, 0, 0], ["Np", "1d", 0.5, 0.5, 0.5], ["As", "1b", 0, 0, 0.5], ["As", "1c", 0.5, 0.5, 0]], "relaxed_in": "r²SCAN", "starting_structure": "a calculated one, made by putting other elements into a structure from the Materials Project or the Crystallography Open Database and relaxing it with the learned potential PET-OMat"}, "ground_state": {"method": "r²SCAN", "program": "our DFT code", "energy_above_hull_meV_per_atom": 15, "magnetic_order": "antiferromagnetic"}, "notes_on_the_results": {"notes": ["The remaining notes are on the crystal's structure and ground state.", "In its magnetic order, a distortion strains the crystal by up to 0.5%, which is averaged out in the structure that is given.", "Spin–orbit coupling takes the ground state's density of states at the Fermi level from 0.17 to 0.34 per eV per atom."]}, "run_times": {"this_property": ["Our DFT code, r²SCAN single point with Bader charges (8 atoms, 432 k-points, spin-polarised): 25 s on 16 vCPUs (Intel Xeon)."]}}